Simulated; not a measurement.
{"formula": "Nb3V8Au", "space_group": "P3m1", "property": "plasma frequency and Fermi velocity", "method": {"name": "r²SCAN", "program": "The DFT code and BoltzTraP2 26.3.1", "known_error": "In our tests on 28 metals, its plasma frequencies missed the measured ones by 13% in the median and were mostly too high, most of all in the magnets Fe and FeSn, at 1.7 and 2.6 times the measured."}, "notes": ["BoltzTraP2 interpolated the bands from 348 irreducible k-points. The sums over the Fermi surface are at 300 K, without spin–orbit coupling. The plasma frequency is Drude's, unscreened. All electrons are taken to have one mean free path λ, which isn't calculated. Correlations that make electrons heavier are left out.", "These are the figures of the magnetic order that is given, and can change much with that order.", "The remaining notes are on the crystal's structure and ground state.", "r²SCAN can give a metal moments that are too large, or that the real one lacks, and can choose the wrong order."], "caution": "The crystal's structure or ground state is in some doubt; see the notes after the results.", "values": {"plasma_frequency_eV": 2.62, "rms_fermi_velocity_1e5_m_per_s": 1.93, "resistivity_times_mean_free_path_1e-16_ohm_m2": 15.3, "lowest_plasma_frequency_eV": 1.7, "highest_plasma_frequency_eV": 2.97, "resistivity_times_mean_free_path_along_best_axis_1e-16_ohm_m2": 12.2, "resistivity_times_mean_free_path_along_worst_axis_1e-16_ohm_m2": 31.0, "spin_polarisation_of_current_percent": 1}, "structure": {"cell": {"a": 5.037, "c": 8.158}, "sites": [["Nb", "1a", 0, 0, 0], ["Nb", "1a", 0, 0, 0.3746], ["Nb", "1b", "1/3", "2/3", 0.4979], ["V", "1c", "2/3", "1/3", 0.4398], ["V", "1c", "2/3", "1/3", 0.9389], ["V", "3d", 0.5, 0.5, 0.1853], ["V", "3d", 0.8369, 0.1631, 0.6861], ["Au", "1b", "1/3", "2/3", 0.8757]], "relaxed_in": "r²SCAN", "starting_structure": "a calculated one from the Alexandria database"}, "ground_state": {"method": "r²SCAN", "program": "dft", "energy_above_hull_meV_per_atom": 73, "magnetic_order": "ferromagnetic", "kind_of_order_is_decided_in_this_method": false}, "notes_on_the_results": {"notes": ["The plasma frequency is 2.97 eV in the ab plane and 1.70 along c, with a root mean square of 2.62.", "The resistivity times λ is 12.2 × 10⁻¹⁶ Ω m² in the ab plane and 31.0 along c, with a harmonic mean of 15.3.", "The mean plasma frequency is 1.86 eV for the majority spin and 1.84 eV for the minority spin, which add in squares. In these sums the two spins have 0.47 and 0.58 states per eV and atom, with root-mean-square velocities of 2.06 and 1.82 × 10⁵ m/s. With one relaxation time, the current's spin polarisation is 1%, in favour of the majority spin.", "The remaining notes are on the crystal's structure and ground state.", "The magnetic order is undecided, since the lowest states are too close to rank with confidence."]}, "run_times": {"this_property": ["r²SCAN single point with band energies, 5 runs (12 atoms, 600 k-points, spin-polarised): from 43 s (bands at 54 k-points) to 2.5 min (bands at 320 k-points) on 16 vCPUs (Intel Xeon), summing to 7.1 min.", "BoltzTraP2, band interpolation and Boltzmann transport, 3 runs (12 atoms, 16 bands): from 6 s (54 irreducible k-points) to 7 s (348 irreducible k-points) on 4 vCPUs (AMD EPYC), summing to 19 s.", "Together these used 1.9 vCPU-hours."]}}